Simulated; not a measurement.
{"formula": "Y2(CO3)3", "space_group": "I2_13", "property": "doping limits", "method": {"name": "r²SCAN supercells of the charged native defects, at one k-point, corrected for their size, and set against HSE06's band edges", "program": "VASP 6.6.1, with our DFT code for the band edges and the permittivity, and pydefect 0.10.1 for the correction", "known_error": "Where two crystals' limits differed by 0.75 eV or more, the one with the lower value had reached the higher measured carrier density in 26 of 26 p-type pairs, mostly against three oxides, and 36 of 47 n-type ones, and in wide gaps the limits can be too hopeful by 0.7 eV or more."}, "notes": ["A limit is the Fermi level at which the first of these native defects costs nothing, and says nothing of whether a dopant dissolves or is shallow.", "The remaining notes are on the crystal's structure and ground state.", "The gap in r²SCAN is typically 20 to 30% too narrow, by our tests."], "caution": "Some of these results are doubtful; see the notes after them.", "values": {"host_band_gap_eV": 7.73, "p_type_limit_above_valence_band_eV": null, "n_type_limit_below_conduction_band_eV": 2.09, "growth_for_these_limits": "the best for each doping", "are_only_lower_bounds": true}, "structure": {"cell": {"a": 9.12}, "sites": [["Y", "8a", 0.0281, 0.0281, 0.0281], ["C", "12b", 0.3371, 0, 0.25], ["O", "12b", 0.4778, 0, 0.25], ["O", "24c", 0.0032, 0.3723, 0.2694]], "relaxed_in": "r²SCAN", "starting_structure": "a guess, made by putting other elements into another crystal's structure, and relaxing or resizing it with learned potentials"}, "ground_state": {"method": "r²SCAN", "program": "our DFT code", "energy_above_hull_meV_per_atom": 0, "magnetic_order": "none"}, "notes_on_the_results": {"notes": ["The limits are from vacancies of Y, C and O; the vacancy of a whole CO₃ ion; interstitial Y, C and O; the antisites O on Y, O on C, Y on O and C on O. Net charges are in brackets, with any spin. With its electrons paired, each is taken at its usual charges, or, if it has none, at growing charges of both signs, up to one that is too great for it, and beyond 4 only as far as its ions' full charges lead. Unpaired electrons are tried where one of those states has a level for them. A listed state needn't be the defect's stable one anywhere in the gap, and at a high charge may include carriers that the host traps beside it. No molecular ion was calculated as an interstitial. The supercell has 112 atoms, and its images lie 12.9 Å apart. There, at one mean-value k-point, away from Γ, VASP relaxed 88 defect structures with PBEsol, and then, with r²SCAN, each defect's best at each charge that it held. A relaxation stops, often at its first step in the second functional, once it is predicted to gain under 4 meV more in the first or 8 meV in the second, and that gain is counted. One that runs out of steps may have up to 50 meV left. The size correction (after Kumagai and Oba) uses a static permittivity of 7.4.", "Aligned by the mean electrostatic potential, HSE06's valence-band top lies 0.86 eV below r²SCAN's, and its conduction-band bottom 0.44 eV above r²SCAN's, whose gap is 6.43 eV with the supercell's settings. The chemical potentials are bounded by the crystal's competing phases, calculated in our DFT code with r²SCAN at 0 K, and by O₂ at 1000 K and 1 bar, with free energies from CODATA and the NIST-JANAF tables. Any lower form of its own formula is ignored.", "p-type limit: not settled, since the atoms didn't settle around one form of the O vacancy (2+), which might pin first. The structures that did settle put it at 1.53 eV or more, counted from the valence-band top into the gap. With the Fermi level at that value, interstitial Y (3+) costs nothing. This is with chemical potentials, counted from the elements at 0 K, of −9.24 eV for Y, −1.89 eV for C and −1.10 eV for O, in equilibrium with O₂ gas at 1000 K and 1 bar and solid CO₂ from the Materials Project.", "In that growth, with the Fermi level at the valence-band top, the formation energies, in the order in which the donors would pin it, are −4.60 eV for interstitial Y (3+), −2.70 eV for the CO₃ vacancy (2+), −2.63 eV for the O vacancy (2+), −1.77 eV for interstitial C (4+), −1.21 eV for Y on O (3+), −0.01 eV for interstitial Y (2+, spin 1/2), 0.61 eV for C on O (3+, spin 1/2), 0.25 eV for the O vacancy (+, spin 1/2), 2.06 eV for C on O (2+), 2.63 eV for Y on O (2+, spin 1/2), 5.32 eV for O on Y (3+, spin 2), 2.20 eV for the CO₃ vacancy (+, spin 1/2), 5.42 eV for O on C (2+), 5.77 eV for O on Y (2+, spin 1/2), 4.71 eV for C on O (+, spin 1/2), 5.48 eV for O on C (+, spin 1/2), 6.80 eV for O on Y (+, spin 1) and 8.25 eV for Y on O (+). For a lower form of interstitial C (4+), interstitial C (3+), a lower form of O on Y (3+, spin 2), a lower form of Y on O (+), Y on O (5+), Y on O (4+) and C on O (4+) there is only a rough estimate from PBEsol, by which each would pin the Fermi level later. Interstitial Y (3+) has 6 O at 2.25 to 2.36 Å, and 3 O atoms have moved 0.7 Å towards it.", "n-type limit: 2.09 eV, counted from the conduction-band bottom into the gap. With the Fermi level there, the Y vacancy (3−) costs nothing. This is in the growth that favours n-type doping most, with chemical potentials, counted from the elements at 0 K, of −6.52 eV for Y, 0.00 eV for C and −2.34 eV for O, in equilibrium with elemental C and solid Y₂O₂(CO₃) (structure by analogy). The limit depends on how stable solid Y₂O₂(CO₃) really is, for which only a predicted structure was used.", "In that growth, with the Fermi level at the conduction-band bottom, the formation energies, in the order in which the acceptors would pin it, are −6.27 eV for the Y vacancy (3−), −3.59 eV for interstitial O (2−), −0.36 eV for C on O (2−), 0.49 eV for interstitial O (−, spin 1/2), 0.99 eV for O on C (2−), 1.65 eV for O on Y (2−, spin 1/2), 1.75 eV for C on O (−, spin 1/2), 6.26 eV for Y on O (2−, spin 1/2), 5.09 eV for O on C (−, spin 1/2), 6.06 eV for O on Y (−) and 7.46 eV for Y on O (−). For the Y vacancy (2−), the C vacancy (4−), O on Y (3−), O on Y (5−), O on C (4−), O on C (6−) and Y on O (3−) there is only a rough estimate from PBEsol, by which each would pin the Fermi level later. Around the Y vacancy (3−), its 9 nearest O (at first 2.35 to 2.55 Å away) move about 0.2 Å outwards, and its 3 nearest C (at first 2.83 Å away) move about 0.1 Å outwards.", "HSE06 often falls short in a gap this wide. DD-RSH-CAM, a hybrid whose exact exchange follows the crystal's screening in r²SCAN, puts the band edges 10.5 eV apart, by our DFT code and without spin–orbit coupling. In oxides that is often 0.5 eV or more too wide. With its edges in place of HSE06's, the same defects would give an n-type limit of 2.91 eV. That can't be trusted across so large a difference, but the limits from HSE06 are probably too hopeful.", "O on Y (4+), O on C (4+), O on C (3+), C on O (6+) and C on O (5+) are left out, since each doesn't hold that charge here, and takes electrons from the valence band or from distant atoms. C on O (4−) and C on O (3−) are left out, since each doesn't hold that charge here, and gives electrons to the conduction band or to distant atoms. Whether a defect holds a charge was tested only in PBEsol or r²SCAN, so a state that is left out might be held with the Fermi level between r²SCAN's band edge and HSE06's. One of the runs for O on Y (5−) gave no usable energy, so a cheaper form may have been missed."]}, "run_times": {"this_property": ["Our DFT code, r²SCAN single point (28 atoms, 3×3×3 k-mesh): 11 s on 4 vCPUs (AMD EPYC).", "Our DFT code, HSE06 single point with band energies (28 atoms, 3×3×3 k-mesh, bands at 3 k-points): 75 s on 16 vCPUs (AMD EPYC).", "Our DFT code, r²SCAN single point with band energies (28 atoms, 4×4×4 k-mesh, bands at 4 k-points): 17 s on 4 vCPUs (AMD EPYC).", "Our DFT code, r²SCAN DFPT Γ-point phonons, permittivity and Born charges with their ground state (28 atoms, 3×3×3 k-mesh, further k-points of its own for the field's response): 43 s on 16 vCPUs (AMD EPYC).", "pydefect, finite-size charge corrections, 120 runs: 1 to 3 s each on 4 vCPUs, summing to 4.3 min.", "Our DFT code, r²SCAN DFPT permittivity and Born charges with their ground state (28 atoms, 3×3×3 k-mesh, further k-points of its own for the field's response): 14 s on 16 vCPUs (AMD EPYC).", "Our DFT code, RPA@r²SCAN dielectric matrix at one q-point with its ground state (28 atoms, 1 k-point, 1,582 empty bands, 150 eV screening cutoff): 41 s on 16 vCPUs (Intel Xeon).", "Our DFT code, DD-RSH-CAM single point (28 atoms, 3×3×3 k-mesh): 64 s on 16 vCPUs (Intel Xeon).", "Our DFT code, DD-RSH-CAM's screened stand-in single point with band energies (28 atoms, 3×3×3 k-mesh, bands at 3 k-points): 90 s on 16 vCPUs (Intel Xeon).", "Its runs, timed or not, include those on the perfect crystal, and any on an element, but not those behind its hull of competing phases."]}}